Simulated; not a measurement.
{"formula": "Hf4MnRu3", "space_group": "Pmmm", "property": "orbital make-up of the electronic states", "method": {"name": "r²SCAN, with Löwdin's projections of the states", "program": "our DFT code", "known_error": "In our tests on 61 crystals, our DFT code and VASP agreed within 0.05 eV on a centre and 1 point on a share nine times in ten, but another choice of orbitals often changes a share by 10 to 60% of itself, and typically moves a centre by 0.1 eV, or by 0.3 for an early metal's d and 0.7 for a metal's p."}, "notes": ["Our DFT code projects the states on free atoms' orbitals, made orthogonal by Löwdin's method, and our own script averages over energy, so counts and shares are approximate.", "A shell's centre is the mean energy of the middle 80% of its filled states, over all its element's atoms, and its marks are the means around their 10% and 90% points. Its count includes its share of the bonds, so a formally empty shell has one too.", "Energies are from the Fermi level, and states are counted down to −12 eV, or −17 for Hf 5d. A shell may have gaps between its marks, so its centre is a mean and needn't be a level. Weight in a distant band can pull a mark far out, and the centre too.", "Densities of states are of both spins, and are converged to about 5%, except beside narrow peaks and in dips. Those at the Fermi level are averaged over about 0.1 eV, so beside a steep edge they take in its tail.", "The rest of the states lies in shells that aren't named, such as most elements' outer s, or in no orbital, as between the atoms. Most metals' empty p shells aren't projected on, so their neighbours' counts and shares take in part of that weight.", "These states are calculated without spin–orbit coupling, which would split Hf 5d."], "caution": "The crystal's structure or ground state is in some doubt; see the notes after the results.", "structure": {"cell": {"a": 3.205, "b": 4.549, "c": 9.072}, "sites": [["Hf", "1a", 0, 0, 0], ["Hf", "1c", 0, 0, 0.5], ["Hf", "2r", 0, 0.5, 0.2432], ["Mn", "1f", 0.5, 0.5, 0], ["Ru", "1h", 0.5, 0.5, 0.5], ["Ru", "2s", 0.5, 0, 0.2501]], "relaxed_in": "r²SCAN", "starting_structure": "a calculated one from the Alexandria database"}, "values": {"filled_shells": {"Hf 5d": {"electrons_per_atom": 2.9, "centre_eV": -2.47, "lower_mark_eV": -4.3, "upper_mark_eV": -0.7}, "Mn 3d": {"electrons_per_atom": 6.0, "centre_eV": -0.95, "lower_mark_eV": -2.5, "upper_mark_eV": -0.3}, "Ru 4d": {"electrons_per_atom": 7.4, "centre_eV": -2.54, "lower_mark_eV": -4.1, "upper_mark_eV": -1.2}}, "states_at_the_fermi_level_per_eV_per_atom": 0.31, "mean_states_per_eV_per_atom_in_ranges_from_the_fermi_level": {"−1.5 to 0 eV": 1.06, "−0.3 to 0 eV": 0.53, "0 to 0.3 eV": 0.25, "0 to 1.5 eV": 0.4}, "shares_at_the_fermi_level_percent": {"Mn 3d": 31, "Hf 5d": 27, "Ru 4d": 18, "the rest": 24}, "states_at_the_fermi_level_per_eV_per_atom_of_its_element": {"Hf 5d": 0.17, "Mn 3d": 0.76, "Ru 4d": 0.15}}, "ground_state": {"method": "r²SCAN", "program": "our DFT code", "energy_above_hull_meV_per_atom": 37, "magnetic_order": "ferromagnetic", "kind_of_order_is_decided_in_this_method": false}, "notes_on_the_results": {"notes": ["Within 1.5 eV of the Fermi level the density of states, per eV and atom and averaged over about 0.1 eV, is highest (1.68) at the lower end of that range. Within 1.5 eV of the Fermi level it is lowest (0.17) at +0.65 eV.", "The remaining notes are on the crystal's structure and ground state.", "The magnetic order is undecided, since the lowest states are too close to rank with confidence. DFT often gives a metal weak moments that the real one lacks, so this one's may not be real."]}, "run_times": {"this_property": ["Our DFT code, r²SCAN single point with density of states, 3 runs (8 atoms, 2,400-point k-mesh for the density of states, spin-polarised): from 1.9 min (352 k-points) to 2.6 min (1,224 k-points) on 16 vCPUs (AMD EPYC), summing to 6.5 min."]}}